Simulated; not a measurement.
{"material": "amorphous Ta₅₉Zr₄₁ oxide", "family": "amorphous high-κ oxides", "design": {"base": "Ta", "second": "Zr", "second_percent": 41, "third": null, "third_percent": 0, "fourth": null, "fourth_percent": 0, "nitrogen": 0}, "nominal_atomic_percent": {"O": 69.65, "Ta": 17.91, "Zr": 12.44}, "method": "One cell of this glass, which learned potentials quenched from the melt and DFT then relaxed. One cell's values scatter about the glass's. Springs kept the hot anions from pairing. So fast a quench leaves more disorder than a real glass has, and the composition may really crystallise or unmix. VASP then calculated the cells in r²SCAN+rVV10 at one k-point, without spin. A cell counts as relaxed if no force is over 0.15 eV/Å. A learned potential proposes how the ions follow a strain or a field, and directions in which it slides are pinned. That can leave one cell's modulus a fifth too high. The moduli are Voigt's averages, an upper bound. Neighbours are counted within 1.32 times the cation's usual distance to its three nearest anions, and their means are over the cations. The mean bond length averages each kind of bond's median. The formation energy is from the elements' crystals and molecules, whose runs had their own cutoff and k-meshes, with no correction. The electrons' responses are plain r²SCAN's. The spectrum is of independent electrons on a finer mesh, with the empty bands raised by HSE06's shift. Tauc's line is fitted where α is 30,000 to 200,000 per cm, and no gap is given where it ends well below the cells' lowest transitions. The index is at 633 nm, from ε∞ in a finite field, with that spectrum's dispersion.", "check_against_measurements": {"summary": "Against measurements on dense films and bulk glasses of oxides and oxynitrides, this method's mean error, and its root-mean-square error in a change, were: density 1% low and 5% (45 cases); Young's modulus 18% low and 21% (29 cases); index 1% high and 3% (34 cases); dielectric constant κ 3% low and 37% (76 cases); Tauc gap 13% low and 23% (31 cases, and 1 with no value). Over amorphous materials of all sorts, they were 1% high and 2% for 50 bond lengths, and 1% high and 13% for 53 coordination numbers. No formation energy or thermal conductivity was compared.", "properties": {"density": {"bar": "met", "least_change_taken_as_resolved": "12%"}, "Young's modulus": {"bar": "missed, with an error in a change of 21% (23% among films), against a bar of 11% and 64% for predicting no change", "least_change_taken_as_resolved": "26%"}, "refractive index": {"bar": "missed, with an error in a change of 4.1% among films, against a bar of 3.5% and 19% for predicting no change", "least_change_taken_as_resolved": "7%"}, "dielectric constant κ": {"bar": "missed, with an error in a change of 37% (45% among films), against a bar of 15% and 90% for predicting no change", "least_change_taken_as_resolved": "57%"}, "Tauc gap": {"bar": "missed, with an error in a change of 23%, against a bar of 9% and 39% for predicting no change", "least_change_taken_as_resolved": "26%"}, "mean bond length": {"bar": "missed, with an error in a change of 2.7% among films, against a bar of 2% and 22% for predicting no change", "least_change_taken_as_resolved": "4%"}, "mean coordination number": {"bar": "missed, with an error in a change of 13% (15% among films), against a bar of 10% and 69% for predicting no change", "least_change_taken_as_resolved": "17%"}}}, "known_limit": "In the comparison with measurements, five of nine films with much La or Zr had a calculated κ of 1.6 to 1.8 times the measured one, though two of LaLuO₃ had a third too little. So a rise in κ that comes from adding either may not be real.", "atoms_in_the_cell": {"O": 71, "Ta": 18, "Zr": 13}, "density_g_per_cm3": 6.624, "mean_coordination": 5.903, "mean_bond_length_angstrom": 2.026, "formation_energy_ev_per_atom": -3.234, "static_dielectric_constant": 20.927, "refractive_index": 2.102, "tauc_gap_ev": 4.767, "electronic_dielectric_constant": 4.246, "hse06_gap_between_levels_at_gamma_ev": 4.472, "failures": ["It gave no elastic constants. They came out unstable, which this method's noise can cause."], "structure_from_the_learned_potential": {"cubic_cell_side_angstrom": 11.258, "positions_angstrom": {"O": [[4.94, 4.374, 8.67], [9.481, 8.31, 8.202], [10.806, 3.786, 11.163], [3.605, 6.012, 2.154], [2.782, 10.543, 4.497], [7.173, 1.905, 4.036], [3.026, 3.143, 3.092], [11.08, 3.56, 6.111], [9.732, 0.467, 2.994], [0.436, 6.18, 1.397], [0.165, 8.467, 2.896], [7.603, 4.701, 9.987], [2.526, 9.74, 8.976], [2.77, 0.323, 7.293], [1.906, 7.91, 4.973], [2.438, 3.726, 10.08], [9.272, 3.757, 7.873], [5.311, 0.429, 6.006], [9.325, 5.943, 0.27], [4.971, 2.931, 0.85], [1.719, 6.231, 10.209], [5.121, 9.194, 0.532], [7.693, 10.784, 5.589], [8.006, 8.374, 10.93], [3.552, 7.112, 8.608], [5.167, 9.477, 9.055], [8.443, 7.8, 2.133], [6.746, 9.42, 3.402], [3.227, 8.484, 2.462], [4.334, 6.086, 10.882], [8.301, 2.538, 1.846], [10.987, 7.733, 10.856], [4.944, 1.505, 2.954], [10.803, 3.036, 3.456], [2.077, 5.099, 7.654], [1.726, 0.853, 9.723], [9.854, 6.204, 3.12], [8.605, 4.246, 4.07], [0.458, 9.784, 6.752], [7.258, 11.101, 0.66], [10.901, 6.068, 6.222], [4.868, 6.638, 6.625], [1.219, 10.716, 2.369], [6.1, 7.145, 1.384], [1.198, 7.585, 7.82], [5.239, 0.669, 9.922], [7.309, 4.79, 1.315], [0.267, 9.645, 9.559], [6.66, 8.609, 6.73], [7.267, 5.412, 6.988], [7.991, 2.215, 10.288], [0.471, 1.137, 6.854], [6.23, 3.185, 6.215], [6.407, 6.982, 9.239], [6.941, 6.878, 4.592], [3.621, 5.278, 5.178], [1.174, 5.314, 3.819], [9.083, 1.744, 5.533], [5.93, 4.608, 3.581], [7.9, 10.549, 9.249], [0.292, 3.04, 8.739], [9.304, 8.482, 5.18], [10.013, 9.654, 0.897], [1.904, 2.384, 0.936], [10.908, 1.148, 0.266], [10.64, 5.709, 9.016], [7.658, 1.652, 7.691], [10.299, 0.283, 8.701], [3.536, 0.192, 0.792], [2.855, 8.446, 11.098], [3.868, 8.905, 6.646]], "Ta": [[3.672, 1.853, 1.619], [7.053, 0.582, 10.218], [1.557, 8.183, 9.61], [1.912, 9.131, 3.507], [0.906, 11.065, 8.095], [9.17, 2.218, 3.642], [4.164, 7.434, 0.954], [3.461, 5.153, 9.361], [0.149, 4.627, 7.639], [2.909, 4.907, 3.49], [3.74, 10.678, 6.101], [7.523, 8.982, 5.091], [10.354, 7.55, 1.675], [10.853, 11.161, 1.613], [5.433, 7.973, 8.039], [1.063, 2.372, 10.534], [6.999, 1.36, 5.902], [11.244, 5.685, 10.85]], "Zr": [[7.77, 5.945, 3.031], [10.656, 8.106, 6.674], [6.99, 9.209, 1.414], [5.907, 5.233, 5.587], [8.716, 3.715, 0.172], [10.612, 4.83, 4.503], [9.983, 1.879, 7.42], [7.282, 6.459, 10.966], [3.906, 10.369, 10.389], [6.286, 2.985, 2.477], [7.279, 3.837, 8.11], [9.483, 9.412, 9.801], [2.825, 6.886, 6.552]]}}, "structure_relaxed_by_dft": {"cubic_cell_side_angstrom": 11.183, "positions_angstrom": {"O": [[4.961, 4.348, 8.597], [9.505, 8.203, 8.082], [10.743, 3.736, 11.11], [3.494, 5.931, 2.052], [2.693, 10.538, 4.51], [7.096, 1.875, 4.025], [2.956, 3.031, 3.2], [10.969, 3.533, 6.084], [9.658, 0.423, 3.018], [0.436, 6.146, 1.43], [0.155, 8.464, 2.861], [7.521, 4.651, 9.937], [2.509, 9.652, 8.904], [2.779, 0.382, 7.338], [1.785, 7.892, 4.989], [2.481, 3.684, 10.06], [9.226, 3.731, 7.879], [5.261, 0.402, 5.97], [9.23, 5.868, 0.342], [4.857, 2.927, 0.877], [1.751, 6.167, 10.195], [5.109, 9.147, 0.492], [7.673, 10.727, 5.546], [7.946, 8.237, 10.851], [3.542, 7.07, 8.573], [5.14, 9.467, 8.969], [8.391, 7.838, 2.188], [6.695, 9.474, 3.329], [3.271, 8.431, 2.534], [4.513, 6.082, 10.798], [8.234, 2.47, 1.836], [10.908, 7.655, 10.786], [4.922, 1.445, 2.961], [10.708, 3.017, 3.42], [2.103, 5.038, 7.65], [1.792, 0.8, 9.743], [9.762, 6.192, 3.117], [8.482, 4.214, 4.007], [0.542, 9.735, 6.734], [7.305, 11.001, 0.374], [10.882, 6.024, 6.168], [4.841, 6.589, 6.59], [1.247, 10.669, 2.334], [6.085, 7.128, 1.482], [1.186, 7.495, 7.789], [5.216, 0.731, 9.785], [7.185, 4.709, 1.311], [0.261, 9.582, 9.528], [6.585, 8.6, 6.6], [7.26, 5.382, 6.9], [8.006, 2.175, 10.217], [0.478, 1.121, 6.797], [6.177, 3.164, 6.188], [6.434, 6.96, 9.07], [6.876, 6.861, 4.532], [3.573, 5.263, 5.156], [1.177, 5.257, 3.806], [8.98, 1.766, 5.547], [5.756, 4.587, 3.534], [7.852, 10.339, 8.961], [0.355, 3.005, 8.693], [9.284, 8.464, 5.076], [9.918, 9.567, 0.864], [1.857, 2.407, 0.991], [10.837, 1.132, 0.281], [10.579, 5.652, 8.998], [7.511, 1.588, 7.756], [10.259, 0.344, 8.726], [3.508, 0.167, 0.81], [2.837, 8.383, 11.06], [3.8, 8.832, 6.6]], "Ta": [[3.606, 1.812, 1.678], [7.059, 0.583, 9.834], [1.546, 8.109, 9.568], [1.892, 9.102, 3.504], [0.923, 11.008, 8.101], [9.079, 2.176, 3.629], [4.156, 7.414, 0.987], [3.486, 5.117, 9.329], [0.157, 4.616, 7.602], [2.907, 4.831, 3.461], [3.671, 10.625, 6.103], [7.488, 8.933, 4.973], [10.251, 7.533, 1.653], [10.772, 11.063, 1.614], [5.403, 7.965, 7.935], [1.065, 2.343, 10.49], [6.933, 1.328, 5.883], [11.182, 5.625, 10.837]], "Zr": [[7.683, 5.953, 2.95], [10.665, 8.073, 6.53], [6.981, 9.233, 1.338], [5.853, 5.193, 5.536], [8.653, 3.667, 0.19], [10.516, 4.798, 4.448], [9.948, 1.878, 7.395], [7.065, 6.378, 10.861], [3.88, 10.37, 10.288], [6.218, 2.965, 2.453], [7.212, 3.841, 8.061], [9.382, 9.275, 9.695], [2.796, 6.822, 6.517]]}}, "run_times": ["melt and quench on the learned potential PET-MAD-S 1.6 (with VASP's single points, to correct its pressure), 6 runs (99 to 102 atoms): 4,902 to 6,253 s each on 4 vCPUs (AMD EPYC, Intel Xeon).", "r²SCAN+rVV10 relaxation in VASP, 6 runs (99 to 102 atoms): 491 to 1,187 s each on 16 vCPUs (AMD EPYC).", "r²SCAN response to a field in VASP, 4 runs (99 to 102 atoms): 1,424 to 2,882 s each on 16 vCPUs (AMD EPYC).", "r²SCAN+rVV10 force constants in VASP, 4 runs (99 to 102 atoms): 530 to 809 s each on 16 vCPUs (AMD EPYC).", "r²SCAN+rVV10 elastic constants in VASP, 5 runs (99 to 102 atoms): 790 to 1,266 s each on 16 vCPUs (AMD EPYC).", "HSE06 levels in VASP, 4 runs (99 to 102 atoms): 259 to 367 s each on 16 vCPUs (AMD EPYC).", "r²SCAN optical spectrum in VASP, 4 runs (99 to 102 atoms): 481 to 1,078 s each on 16 vCPUs (AMD EPYC, Intel Xeon).", "r²SCAN+rVV10 elastic constants in VASP, with no result: 1,421 s on 16 vCPUs (AMD EPYC)."]}